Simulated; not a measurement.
{"formula": "Rb3CeAc3O8", "space_group": "R-3m", "property": "refractive index and optical absorption", "method": {"name": "r²SCAN by independent particles, moved to HSE06's gap, without excitons, local fields, phonons or spin–orbit coupling", "program": "dft", "known_error": "In our tests on 54 crystals with direct gaps over 1.2 eV, it missed the refractive index measured below the gap by 3% on average, while Abbe numbers were about a quarter too high, and absorption near the edge was often only half the measured."}, "notes": ["r²SCAN misplaces the f levels of Ce, so the transitions from or to them are unreliable.", "The onsets share the error of HSE06's gap. In our three tests on gaps that end in an empty f level, HSE06 without spin–orbit coupling lay 0 to 1.1 eV above the measured optical gap.", "The remaining notes are on the crystal's structure and ground state.", "The gap in r²SCAN is typically 20 to 30% too narrow, by our tests.", "With spin–orbit coupling a gap in r²SCAN is usually too narrow, so it needn't be nearer the real one than the gap without."], "caution": "Some of these results are doubtful; see the notes after them.", "values": {"refractive_index_at_long_wavelengths": 1.79, "electronic_permittivity": 3.2, "refractive_index_at_589_nm": 1.82, "refractive_index_at_589_nm_by_polarisation": {"across c": 1.86, "along c": 1.74}, "birefringence_at_long_wavelengths": 0.105, "birefringence_at_589_nm": 0.116, "abbe_number": 35, "onset_of_direct_absorption_at_1_per_μm_eV": 4.55, "onset_above_band_gap_eV": 0.37, "onset_of_direct_absorption_at_10_per_μm_eV": 4.75, "direct_absorption_at_589_nm_per_μm": 0, "efficiency_of_an_ideal_solar_cell_0.5_μm_thick_by_direct_absorption_percent": 0.0}, "structure": {"cell": {"a": 7.601, "c": 19.767}, "sites": [["Rb", "9d", 0.5, 0, 0.5], ["Ce", "3a", 0, 0, 0], ["Ac", "9e", 0.5, 0, 0], ["O", "6c", 0, 0, 0.2716], ["O", "18h", 0.152, 0.848, 0.0565]], "relaxed_in": "r²SCAN", "starting_structure": "a calculated one from the Alexandria database"}, "ground_state": {"method": "r²SCAN", "program": "dft", "energy_above_hull_meV_per_atom": 34, "magnetic_order": "none"}, "notes_on_the_results": {"notes": ["Every transition is moved up by 1.63 eV, which makes the least direct gap 4.22 eV, as in HSE06. The band gap in HSE06 is 4.18 eV, and without phonons nothing is absorbed between the two.", "The transition across r²SCAN's least direct gap, at Γ, is forbidden or nearly so: its Kane energy 2|p|²/m is under 0.01 eV. The first transition at that point whose mean Kane energy is 1 eV or more lies 1.56 eV higher.", "Direct absorption that is under 1 per μm, but can still matter in a thick piece, begins at the least direct gap of 4.22 eV.", "Some polarisation reaches 1 per μm at 4.54 eV, and at 4.66 eV all of them do, a spread of 0.13 eV. By axis, it is first reached at 4.54 eV across c and 4.66 eV along c.", "Up to 11 eV, the mean ε₂, smoothed by 0.1 eV, has peaks of 1.1 at 5.4 eV and 2.5 at 6.8 eV.", "Spin–orbit coupling, which is left out, narrows the least direct gap by 0.39 eV, and may move the onsets by as much."]}, "run_times": {"this_property": ["HSE06 single point with band energies (15 atoms, 3×3×3 k-mesh, bands at 4 k-points): 2.5 min on 32 vCPUs (Intel Xeon).", "r²SCAN single point with independent-particle optics, 2 runs (15 atoms, 4×4×4 k-mesh): 31 s (1 k-point for the optics, 77 empty bands) and 17 min (111 empty bands, k·p interpolation between the k-points) on 4 vCPUs (Intel Xeon).", "Together these used 2.5 vCPU-hours."]}}